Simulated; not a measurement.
{"series": "the Si vacancy in a stack of nitrided SiO₂ on the polar faces of 4H-SiC, by its depth at interface 1, the Si face, (0001), of 4H-SiC under nitrided SiO₂", "what_changes": "its depth, and with it the local bonds and strain, and the potential of any built-in field, which in a glass is an accident of this small cell", "about": "These values are gathered from the members' own records, and the series may have further members that aren't given here. A pair of members is compared in the methods that have both. The methods disagree on it if two put it in opposite orders, each by more than any stated margin, and it's otherwise too close to tell if one is within that margin. Signs are counted likewise. A percentage is null where the mean size is within the margin. Agreement between methods doesn't show that they're right.", "quantities": [{"quantity": "the level +2/+1, in eV over the valence edge of 4H-SiC", "methods_and_checks": ["Plane-wave PAW DFT, with waves that fade out about a cutoff of 510 eV and end at 561, the one k-point (¼, ¼, ¼) and 0.01 eV of Gaussian smearing. The meta-GGA r²SCAN and the screened hybrid HSE06 each relaxed all the atoms, at a fixed lattice. Each cell is a periodic stack of 200 to 350 atoms or so, and a charge's images are corrected for in a model of layered dielectrics. Each charge has the lowest form that a search found near that site with the charge kept at the defect. Where a level lies outside the stack's gap, one of its charges is only metastable, and may lie several eV over a form that gives its carrier to the bands. A layer's band edges are calculated apart, in the same functional on a k-mesh, and lined up by the potential at its inner atoms. They are the bulk material's, and lack a thin layer's confinement, though a monolayer's are those of the lone sheet. A crystal's have r²SCAN's shift from spin–orbit coupling, which nothing else has, and a glass's lie in the tails of its bands. Against 10 measured levels of dangling bonds at Si and SiC under SiO₂, HSE06 was 0.58 eV off on average (28% of the gap). That failed our check, as it did no better between like cases than predicting no change. On Si its +1/0 levels were on average 0.31 eV too low (28%), and its 0/−1 levels 0.13 eV too high (12%). On SiC those of a C adatom over a second-layer C, which may not be the measured centre, were 2.01 eV too high (62%). On the hollow site, which was tried afterwards, its +1/0 level was 0.43 eV too low (13%), and its 0/−1 level 0.92 eV too high (28%). Against 46 measured levels of main-group defects in bulk crystals, placed in the middle of such stacks' channels, HSE06 gave a value for 43, and was 0.13 eV off on average (7% of the gap). That missed our marks, but beat predicting no change between like cases. Against 24 measured levels of transition metals placed likewise, HSE06 was 0.18 eV off on average (13% of the gap). That passed our check. Against 9 measured levels in insulators, which are less surely assigned, HSE06 gave a value for 7, and was 0.54 eV off on average (8% of the insulator's calculated gap), mostly too low. That missed our marks, but beat predicting no change between like cases. Against 36 measured valence offsets at insulators, HSE06 was 0.73 eV off on average (36% of their size), mostly too low. That missed our marks, but beat predicting no change between like cases. HSE06's isotropic hyperfine couplings were a median of 22% from 9 measured ones. That missed our marks, but beat predicting no change between like cases."], "members": [{"member": "5.8 Å into the 4H-SiC from interface 1, the Si face, (0001), of 4H-SiC under nitrided SiO₂ (at Si107, which was bonded to four C)", "note": "In HSE06's charge +2, +1 and 0 a neighbouring C has moved into the vacant site and left its own, which makes another defect. So a level between such a charge and another joins two different defects. In HSE06 these atoms have left their sites in the clean stack, by up to 3.0 Å: in charge +1, C92. The energies and levels of such a charge include that rearrangement.", "HSE06": 1.34, "HISS": 1.52, "TASK": 1.1, "r²SCAN": 0.97}, {"member": "3.2 Å into the 4H-SiC from interface 1, the Si face, (0001), of 4H-SiC under nitrided SiO₂ (at Si136, which was bonded to four C)", "note": "In HSE06's charge +2, +1 and 0 a neighbouring C has moved into the vacant site and left its own, which makes another defect. So a level between such a charge and another joins two different defects. In HSE06's charge +2 and +1 the defect's rebonding has left Si139 short of a bond, about 3 Å away and 3.2 Å into the 4H-SiC from interface 1, the Si face, (0001), of 4H-SiC under nitrided SiO₂. A carrier on such an atom counts as staying at the defect, but the place given and the model of the images don't follow it there. ", "HSE06": 1.01, "HISS": 1.16, "TASK": 0.73, "r²SCAN": 0.64}, {"member": "0.6 Å into the 4H-SiC from interface 1, the Si face, (0001), of 4H-SiC under nitrided SiO₂ (at Si172, which was bonded to three C and one N)", "note": "In HSE06's charge +2, +1 and 0 a neighbouring C has moved into the vacant site and left its own, which makes another defect. So a level between such a charge and another joins two different defects. In charge +1 the atoms ended in different forms in HSE06 and r²SCAN, so part of their difference is one of structure.", "HSE06": 1.35, "HISS": 1.48, "TASK": 1.08, "r²SCAN": 0.9}], "agreement": {"margin": 0.05, "HISS against HSE06": {"on_each_member's_sign": {"agree": 3, "disagree": 0}, "on_each_pair's_order": {"agree": 2, "disagree": 0, "too_close_to_tell": 1}, "mean_difference": 0.153, "mean_absolute_difference_as_percent_of_the_mean_size": 12.4, "mean_absolute_difference_in_changes_between_members_as_percent_of_their_mean_size": 14.7}, "TASK against HSE06": {"on_each_member's_sign": {"agree": 3, "disagree": 0}, "on_each_pair's_order": {"agree": 2, "disagree": 0, "too_close_to_tell": 1}, "mean_difference": -0.263, "mean_absolute_difference_as_percent_of_the_mean_size": 21.4, "mean_absolute_difference_in_changes_between_members_as_percent_of_their_mean_size": 11.8}, "r²SCAN against HSE06": {"on_each_member's_sign": {"agree": 3, "disagree": 0}, "on_each_pair's_order": {"agree": 2, "disagree": 0, "too_close_to_tell": 1}, "mean_difference": -0.397, "mean_absolute_difference_as_percent_of_the_mean_size": 32.2, "mean_absolute_difference_in_changes_between_members_as_percent_of_their_mean_size": 23.5}}}, {"quantity": "the level +1/0, in eV over the valence edge of 4H-SiC", "methods_and_checks": ["Plane-wave PAW DFT, with waves that fade out about a cutoff of 510 eV and end at 561, the one k-point (¼, ¼, ¼) and 0.01 eV of Gaussian smearing. The meta-GGA r²SCAN and the screened hybrid HSE06 each relaxed all the atoms, at a fixed lattice. Each cell is a periodic stack of 200 to 350 atoms or so, and a charge's images are corrected for in a model of layered dielectrics. Each charge has the lowest form that a search found near that site with the charge kept at the defect. Where a level lies outside the stack's gap, one of its charges is only metastable, and may lie several eV over a form that gives its carrier to the bands. A layer's band edges are calculated apart, in the same functional on a k-mesh, and lined up by the potential at its inner atoms. They are the bulk material's, and lack a thin layer's confinement, though a monolayer's are those of the lone sheet. A crystal's have r²SCAN's shift from spin–orbit coupling, which nothing else has, and a glass's lie in the tails of its bands. Against 10 measured levels of dangling bonds at Si and SiC under SiO₂, HSE06 was 0.58 eV off on average (28% of the gap). That failed our check, as it did no better between like cases than predicting no change. On Si its +1/0 levels were on average 0.31 eV too low (28%), and its 0/−1 levels 0.13 eV too high (12%). On SiC those of a C adatom over a second-layer C, which may not be the measured centre, were 2.01 eV too high (62%). On the hollow site, which was tried afterwards, its +1/0 level was 0.43 eV too low (13%), and its 0/−1 level 0.92 eV too high (28%). Against 46 measured levels of main-group defects in bulk crystals, placed in the middle of such stacks' channels, HSE06 gave a value for 43, and was 0.13 eV off on average (7% of the gap). That missed our marks, but beat predicting no change between like cases. Against 24 measured levels of transition metals placed likewise, HSE06 was 0.18 eV off on average (13% of the gap). That passed our check. Against 9 measured levels in insulators, which are less surely assigned, HSE06 gave a value for 7, and was 0.54 eV off on average (8% of the insulator's calculated gap), mostly too low. That missed our marks, but beat predicting no change between like cases. Against 36 measured valence offsets at insulators, HSE06 was 0.73 eV off on average (36% of their size), mostly too low. That missed our marks, but beat predicting no change between like cases. HSE06's isotropic hyperfine couplings were a median of 22% from 9 measured ones. That missed our marks, but beat predicting no change between like cases."], "members": [{"member": "5.8 Å into the 4H-SiC from interface 1, the Si face, (0001), of 4H-SiC under nitrided SiO₂ (at Si107, which was bonded to four C)", "note": "In HSE06's charge +2, +1 and 0 a neighbouring C has moved into the vacant site and left its own, which makes another defect. So a level between such a charge and another joins two different defects. In HSE06 these atoms have left their sites in the clean stack, by up to 3.0 Å: in charge +1, C92. The energies and levels of such a charge include that rearrangement.", "HSE06": 1.96, "HISS": 2.27, "TASK": 1.74, "r²SCAN": 1.57}, {"member": "3.2 Å into the 4H-SiC from interface 1, the Si face, (0001), of 4H-SiC under nitrided SiO₂ (at Si136, which was bonded to four C)", "note": "In HSE06's charge +2, +1 and 0 a neighbouring C has moved into the vacant site and left its own, which makes another defect. So a level between such a charge and another joins two different defects. In HSE06's charge +2 and +1 the defect's rebonding has left Si139 short of a bond, about 3 Å away and 3.2 Å into the 4H-SiC from interface 1, the Si face, (0001), of 4H-SiC under nitrided SiO₂. A carrier on such an atom counts as staying at the defect, but the place given and the model of the images don't follow it there. ", "HSE06": 1.8, "HISS": 2.1, "TASK": 1.58, "r²SCAN": 1.41}, {"member": "0.6 Å into the 4H-SiC from interface 1, the Si face, (0001), of 4H-SiC under nitrided SiO₂ (at Si172, which was bonded to three C and one N)", "note": "In HSE06's charge +2, +1 and 0 a neighbouring C has moved into the vacant site and left its own, which makes another defect. So a level between such a charge and another joins two different defects. In charge +1 the atoms ended in different forms in HSE06 and r²SCAN, so part of their difference is one of structure.", "HSE06": 1.83, "HISS": 2.47, "TASK": 1.44, "r²SCAN": 1.45}], "agreement": {"margin": 0.05, "HISS against HSE06": {"on_each_member's_sign": {"agree": 3, "disagree": 0}, "on_each_pair's_order": {"agree": 1, "disagree": 1, "too_close_to_tell": 1}, "mean_difference": 0.417, "mean_absolute_difference_as_percent_of_the_mean_size": 22.4, "mean_absolute_difference_in_changes_between_members_as_percent_of_their_mean_size": 212.5}, "TASK against HSE06": {"on_each_member's_sign": {"agree": 3, "disagree": 0}, "on_each_pair's_order": {"agree": 2, "disagree": 0, "too_close_to_tell": 1}, "mean_difference": -0.277, "mean_absolute_difference_as_percent_of_the_mean_size": 14.8, "mean_absolute_difference_in_changes_between_members_as_percent_of_their_mean_size": 106.3}, "r²SCAN against HSE06": {"on_each_member's_sign": {"agree": 3, "disagree": 0}, "on_each_pair's_order": {"agree": 2, "disagree": 0, "too_close_to_tell": 1}, "mean_difference": -0.387, "mean_absolute_difference_as_percent_of_the_mean_size": 20.8, "mean_absolute_difference_in_changes_between_members_as_percent_of_their_mean_size": 6.3}}}, {"quantity": "the level +1/−1, in eV over the valence edge of 4H-SiC", "methods_and_checks": ["Plane-wave PAW DFT, with waves that fade out about a cutoff of 510 eV and end at 561, the one k-point (¼, ¼, ¼) and 0.01 eV of Gaussian smearing. The meta-GGA r²SCAN and the screened hybrid HSE06 each relaxed all the atoms, at a fixed lattice. Each cell is a periodic stack of 200 to 350 atoms or so, and a charge's images are corrected for in a model of layered dielectrics. Each charge has the lowest form that a search found near that site with the charge kept at the defect. Where a level lies outside the stack's gap, one of its charges is only metastable, and may lie several eV over a form that gives its carrier to the bands. A layer's band edges are calculated apart, in the same functional on a k-mesh, and lined up by the potential at its inner atoms. They are the bulk material's, and lack a thin layer's confinement, though a monolayer's are those of the lone sheet. A crystal's have r²SCAN's shift from spin–orbit coupling, which nothing else has, and a glass's lie in the tails of its bands. Against 10 measured levels of dangling bonds at Si and SiC under SiO₂, HSE06 was 0.58 eV off on average (28% of the gap). That failed our check, as it did no better between like cases than predicting no change. On Si its +1/0 levels were on average 0.31 eV too low (28%), and its 0/−1 levels 0.13 eV too high (12%). On SiC those of a C adatom over a second-layer C, which may not be the measured centre, were 2.01 eV too high (62%). On the hollow site, which was tried afterwards, its +1/0 level was 0.43 eV too low (13%), and its 0/−1 level 0.92 eV too high (28%). Against 46 measured levels of main-group defects in bulk crystals, placed in the middle of such stacks' channels, HSE06 gave a value for 43, and was 0.13 eV off on average (7% of the gap). That missed our marks, but beat predicting no change between like cases. Against 24 measured levels of transition metals placed likewise, HSE06 was 0.18 eV off on average (13% of the gap). That passed our check. Against 9 measured levels in insulators, which are less surely assigned, HSE06 gave a value for 7, and was 0.54 eV off on average (8% of the insulator's calculated gap), mostly too low. That missed our marks, but beat predicting no change between like cases. Against 36 measured valence offsets at insulators, HSE06 was 0.73 eV off on average (36% of their size), mostly too low. That missed our marks, but beat predicting no change between like cases. HSE06's isotropic hyperfine couplings were a median of 22% from 9 measured ones. That missed our marks, but beat predicting no change between like cases."], "members": [{"member": "5.8 Å into the 4H-SiC from interface 1, the Si face, (0001), of 4H-SiC under nitrided SiO₂ (at Si107, which was bonded to four C)", "note": "In HSE06's charge +2, +1 and 0 a neighbouring C has moved into the vacant site and left its own, which makes another defect. So a level between such a charge and another joins two different defects. In HSE06 these atoms have left their sites in the clean stack, by up to 3.0 Å: in charge +1, C92. The energies and levels of such a charge include that rearrangement.", "HSE06": 2.03, "HISS": 2.26, "TASK": 1.42, "r²SCAN": 1.54}, {"member": "3.2 Å into the 4H-SiC from interface 1, the Si face, (0001), of 4H-SiC under nitrided SiO₂ (at Si136, which was bonded to four C)", "note": "In HSE06's charge +2, +1 and 0 a neighbouring C has moved into the vacant site and left its own, which makes another defect. So a level between such a charge and another joins two different defects. In HSE06's charge +2 and +1 the defect's rebonding has left Si139 short of a bond, about 3 Å away and 3.2 Å into the 4H-SiC from interface 1, the Si face, (0001), of 4H-SiC under nitrided SiO₂. A carrier on such an atom counts as staying at the defect, but the place given and the model of the images don't follow it there. ", "HSE06": 2.01, "HISS": 2.15, "TASK": 1.34, "r²SCAN": 1.33}, {"member": "0.6 Å into the 4H-SiC from interface 1, the Si face, (0001), of 4H-SiC under nitrided SiO₂ (at Si172, which was bonded to three C and one N)", "note": "In HSE06's charge +2, +1 and 0 a neighbouring C has moved into the vacant site and left its own, which makes another defect. So a level between such a charge and another joins two different defects. In charge +1 the atoms ended in different forms in HSE06 and r²SCAN, so part of their difference is one of structure.", "HSE06": 2.05, "HISS": 2.24, "TASK": 1.14, "r²SCAN": 1.4}], "agreement": {"margin": 0.05, "HISS against HSE06": {"on_each_member's_sign": {"agree": 3, "disagree": 0}, "on_each_pair's_order": {"agree": 0, "disagree": 0, "too_close_to_tell": 3}, "mean_difference": 0.187, "mean_absolute_difference_as_percent_of_the_mean_size": 9.2, "mean_absolute_difference_in_changes_between_members_as_percent_of_their_mean_size": null}, "TASK against HSE06": {"on_each_member's_sign": {"agree": 3, "disagree": 0}, "on_each_pair's_order": {"agree": 0, "disagree": 0, "too_close_to_tell": 3}, "mean_difference": -0.73, "mean_absolute_difference_as_percent_of_the_mean_size": 36.0, "mean_absolute_difference_in_changes_between_members_as_percent_of_their_mean_size": null}, "r²SCAN against HSE06": {"on_each_member's_sign": {"agree": 3, "disagree": 0}, "on_each_pair's_order": {"agree": 0, "disagree": 0, "too_close_to_tell": 3}, "mean_difference": -0.607, "mean_absolute_difference_as_percent_of_the_mean_size": 29.9, "mean_absolute_difference_in_changes_between_members_as_percent_of_their_mean_size": null}}}, {"quantity": "the level 0/−1, in eV over the valence edge of 4H-SiC", "methods_and_checks": ["Plane-wave PAW DFT, with waves that fade out about a cutoff of 510 eV and end at 561, the one k-point (¼, ¼, ¼) and 0.01 eV of Gaussian smearing. The meta-GGA r²SCAN and the screened hybrid HSE06 each relaxed all the atoms, at a fixed lattice. Each cell is a periodic stack of 200 to 350 atoms or so, and a charge's images are corrected for in a model of layered dielectrics. Each charge has the lowest form that a search found near that site with the charge kept at the defect. Where a level lies outside the stack's gap, one of its charges is only metastable, and may lie several eV over a form that gives its carrier to the bands. A layer's band edges are calculated apart, in the same functional on a k-mesh, and lined up by the potential at its inner atoms. They are the bulk material's, and lack a thin layer's confinement, though a monolayer's are those of the lone sheet. A crystal's have r²SCAN's shift from spin–orbit coupling, which nothing else has, and a glass's lie in the tails of its bands. Against 10 measured levels of dangling bonds at Si and SiC under SiO₂, HSE06 was 0.58 eV off on average (28% of the gap). That failed our check, as it did no better between like cases than predicting no change. On Si its +1/0 levels were on average 0.31 eV too low (28%), and its 0/−1 levels 0.13 eV too high (12%). On SiC those of a C adatom over a second-layer C, which may not be the measured centre, were 2.01 eV too high (62%). On the hollow site, which was tried afterwards, its +1/0 level was 0.43 eV too low (13%), and its 0/−1 level 0.92 eV too high (28%). Against 46 measured levels of main-group defects in bulk crystals, placed in the middle of such stacks' channels, HSE06 gave a value for 43, and was 0.13 eV off on average (7% of the gap). That missed our marks, but beat predicting no change between like cases. Against 24 measured levels of transition metals placed likewise, HSE06 was 0.18 eV off on average (13% of the gap). That passed our check. Against 9 measured levels in insulators, which are less surely assigned, HSE06 gave a value for 7, and was 0.54 eV off on average (8% of the insulator's calculated gap), mostly too low. That missed our marks, but beat predicting no change between like cases. Against 36 measured valence offsets at insulators, HSE06 was 0.73 eV off on average (36% of their size), mostly too low. That missed our marks, but beat predicting no change between like cases. HSE06's isotropic hyperfine couplings were a median of 22% from 9 measured ones. That missed our marks, but beat predicting no change between like cases."], "members": [{"member": "5.8 Å into the 4H-SiC from interface 1, the Si face, (0001), of 4H-SiC under nitrided SiO₂ (at Si107, which was bonded to four C)", "note": "In HSE06's charge +2, +1 and 0 a neighbouring C has moved into the vacant site and left its own, which makes another defect. So a level between such a charge and another joins two different defects. In HSE06 these atoms have left their sites in the clean stack, by up to 3.0 Å: in charge +1, C92. The energies and levels of such a charge include that rearrangement.", "HSE06": 2.09, "HISS": 2.25, "TASK": 1.1, "r²SCAN": 1.52}, {"member": "3.2 Å into the 4H-SiC from interface 1, the Si face, (0001), of 4H-SiC under nitrided SiO₂ (at Si136, which was bonded to four C)", "note": "In HSE06 these two charges are never the lowest together. In HSE06's charge +2, +1 and 0 a neighbouring C has moved into the vacant site and left its own, which makes another defect. So a level between such a charge and another joins two different defects. In HSE06's charge +2 and +1 the defect's rebonding has left Si139 short of a bond, about 3 Å away and 3.2 Å into the 4H-SiC from interface 1, the Si face, (0001), of 4H-SiC under nitrided SiO₂. A carrier on such an atom counts as staying at the defect, but the place given and the model of the images don't follow it there. ", "HSE06": 2.21, "HISS": 2.2, "TASK": 1.09, "r²SCAN": 1.26}, {"member": "0.6 Å into the 4H-SiC from interface 1, the Si face, (0001), of 4H-SiC under nitrided SiO₂ (at Si172, which was bonded to three C and one N)", "note": "In HSE06 these two charges are never the lowest together. In HSE06's charge +2, +1 and 0 a neighbouring C has moved into the vacant site and left its own, which makes another defect. So a level between such a charge and another joins two different defects. In charge +1 the atoms ended in different forms in HSE06 and r²SCAN, so part of their difference is one of structure.", "HSE06": 2.27, "HISS": 2.01, "TASK": 0.85, "r²SCAN": 1.34}], "agreement": {"margin": 0.05, "HISS against HSE06": {"on_each_member's_sign": {"agree": 3, "disagree": 0}, "on_each_pair's_order": {"agree": 0, "disagree": 2, "too_close_to_tell": 1}, "mean_difference": -0.0367, "mean_absolute_difference_as_percent_of_the_mean_size": 6.5, "mean_absolute_difference_in_changes_between_members_as_percent_of_their_mean_size": 233.3}, "TASK against HSE06": {"on_each_member's_sign": {"agree": 3, "disagree": 0}, "on_each_pair's_order": {"agree": 0, "disagree": 2, "too_close_to_tell": 1}, "mean_difference": -1.18, "mean_absolute_difference_as_percent_of_the_mean_size": 53.7, "mean_absolute_difference_in_changes_between_members_as_percent_of_their_mean_size": 238.9}, "r²SCAN against HSE06": {"on_each_member's_sign": {"agree": 3, "disagree": 0}, "on_each_pair's_order": {"agree": 1, "disagree": 2}, "mean_difference": -0.817, "mean_absolute_difference_as_percent_of_the_mean_size": 37.3, "mean_absolute_difference_in_changes_between_members_as_percent_of_their_mean_size": 211.1}}}, {"quantity": "the level −1/−2, in eV over the valence edge of 4H-SiC", "methods_and_checks": ["Plane-wave PAW DFT, with waves that fade out about a cutoff of 510 eV and end at 561, the one k-point (¼, ¼, ¼) and 0.01 eV of Gaussian smearing. The meta-GGA r²SCAN and the screened hybrid HSE06 each relaxed all the atoms, at a fixed lattice. Each cell is a periodic stack of 200 to 350 atoms or so, and a charge's images are corrected for in a model of layered dielectrics. Each charge has the lowest form that a search found near that site with the charge kept at the defect. Where a level lies outside the stack's gap, one of its charges is only metastable, and may lie several eV over a form that gives its carrier to the bands. A layer's band edges are calculated apart, in the same functional on a k-mesh, and lined up by the potential at its inner atoms. They are the bulk material's, and lack a thin layer's confinement, though a monolayer's are those of the lone sheet. A crystal's have r²SCAN's shift from spin–orbit coupling, which nothing else has, and a glass's lie in the tails of its bands. Against 10 measured levels of dangling bonds at Si and SiC under SiO₂, HSE06 was 0.58 eV off on average (28% of the gap). That failed our check, as it did no better between like cases than predicting no change. On Si its +1/0 levels were on average 0.31 eV too low (28%), and its 0/−1 levels 0.13 eV too high (12%). On SiC those of a C adatom over a second-layer C, which may not be the measured centre, were 2.01 eV too high (62%). On the hollow site, which was tried afterwards, its +1/0 level was 0.43 eV too low (13%), and its 0/−1 level 0.92 eV too high (28%). Against 46 measured levels of main-group defects in bulk crystals, placed in the middle of such stacks' channels, HSE06 gave a value for 43, and was 0.13 eV off on average (7% of the gap). That missed our marks, but beat predicting no change between like cases. Against 24 measured levels of transition metals placed likewise, HSE06 was 0.18 eV off on average (13% of the gap). That passed our check. Against 9 measured levels in insulators, which are less surely assigned, HSE06 gave a value for 7, and was 0.54 eV off on average (8% of the insulator's calculated gap), mostly too low. That missed our marks, but beat predicting no change between like cases. Against 36 measured valence offsets at insulators, HSE06 was 0.73 eV off on average (36% of their size), mostly too low. That missed our marks, but beat predicting no change between like cases. HSE06's isotropic hyperfine couplings were a median of 22% from 9 measured ones. That missed our marks, but beat predicting no change between like cases."], "members": [{"member": "5.8 Å into the 4H-SiC from interface 1, the Si face, (0001), of 4H-SiC under nitrided SiO₂ (at Si107, which was bonded to four C)", "note": "In HSE06's charge +2, +1 and 0 a neighbouring C has moved into the vacant site and left its own, which makes another defect. So a level between such a charge and another joins two different defects. In HSE06 these atoms have left their sites in the clean stack, by up to 3.0 Å: in charge +1, C92. The energies and levels of such a charge include that rearrangement.", "HSE06": 2.3, "HISS": 2.72, "TASK": 1.95, "r²SCAN": 1.96}, {"member": "3.2 Å into the 4H-SiC from interface 1, the Si face, (0001), of 4H-SiC under nitrided SiO₂ (at Si136, which was bonded to four C)", "note": "In HSE06 these two charges are never the lowest together. In HSE06's charge +2, +1 and 0 a neighbouring C has moved into the vacant site and left its own, which makes another defect. So a level between such a charge and another joins two different defects. In HSE06's charge +2 and +1 the defect's rebonding has left Si139 short of a bond, about 3 Å away and 3.2 Å into the 4H-SiC from interface 1, the Si face, (0001), of 4H-SiC under nitrided SiO₂. A carrier on such an atom counts as staying at the defect, but the place given and the model of the images don't follow it there. ", "HSE06": 2.1, "HISS": 2.58, "TASK": 1.65, "r²SCAN": 1.71}, {"member": "0.6 Å into the 4H-SiC from interface 1, the Si face, (0001), of 4H-SiC under nitrided SiO₂ (at Si172, which was bonded to three C and one N)", "note": "In HSE06 these two charges are never the lowest together. In HSE06's charge +2, +1 and 0 a neighbouring C has moved into the vacant site and left its own, which makes another defect. So a level between such a charge and another joins two different defects. In charge +1 the atoms ended in different forms in HSE06 and r²SCAN, so part of their difference is one of structure.", "HSE06": 2.04, "HISS": 2.61, "TASK": 1.6, "r²SCAN": 1.63}], "agreement": {"margin": 0.05, "HISS against HSE06": {"on_each_member's_sign": {"agree": 3, "disagree": 0}, "on_each_pair's_order": {"agree": 2, "disagree": 0, "too_close_to_tell": 1}, "mean_difference": 0.49, "mean_absolute_difference_as_percent_of_the_mean_size": 22.8, "mean_absolute_difference_in_changes_between_members_as_percent_of_their_mean_size": 57.7}, "TASK against HSE06": {"on_each_member's_sign": {"agree": 3, "disagree": 0}, "on_each_pair's_order": {"agree": 2, "disagree": 0, "too_close_to_tell": 1}, "mean_difference": -0.413, "mean_absolute_difference_as_percent_of_the_mean_size": 19.3, "mean_absolute_difference_in_changes_between_members_as_percent_of_their_mean_size": 38.5}, "r²SCAN against HSE06": {"on_each_member's_sign": {"agree": 3, "disagree": 0}, "on_each_pair's_order": {"agree": 3, "disagree": 0}, "mean_difference": -0.38, "mean_absolute_difference_as_percent_of_the_mean_size": 17.7, "mean_absolute_difference_in_changes_between_members_as_percent_of_their_mean_size": 26.9}}}, {"quantity": "the level −2/−3, in eV over the valence edge of 4H-SiC", "methods_and_checks": ["Plane-wave PAW DFT, with waves that fade out about a cutoff of 510 eV and end at 561, the one k-point (¼, ¼, ¼) and 0.01 eV of Gaussian smearing. The meta-GGA r²SCAN and the screened hybrid HSE06 each relaxed all the atoms, at a fixed lattice. Each cell is a periodic stack of 200 to 350 atoms or so, and a charge's images are corrected for in a model of layered dielectrics. Each charge has the lowest form that a search found near that site with the charge kept at the defect. Where a level lies outside the stack's gap, one of its charges is only metastable, and may lie several eV over a form that gives its carrier to the bands. A layer's band edges are calculated apart, in the same functional on a k-mesh, and lined up by the potential at its inner atoms. They are the bulk material's, and lack a thin layer's confinement, though a monolayer's are those of the lone sheet. A crystal's have r²SCAN's shift from spin–orbit coupling, which nothing else has, and a glass's lie in the tails of its bands. Against 10 measured levels of dangling bonds at Si and SiC under SiO₂, HSE06 was 0.58 eV off on average (28% of the gap). That failed our check, as it did no better between like cases than predicting no change. On Si its +1/0 levels were on average 0.31 eV too low (28%), and its 0/−1 levels 0.13 eV too high (12%). On SiC those of a C adatom over a second-layer C, which may not be the measured centre, were 2.01 eV too high (62%). On the hollow site, which was tried afterwards, its +1/0 level was 0.43 eV too low (13%), and its 0/−1 level 0.92 eV too high (28%). Against 46 measured levels of main-group defects in bulk crystals, placed in the middle of such stacks' channels, HSE06 gave a value for 43, and was 0.13 eV off on average (7% of the gap). That missed our marks, but beat predicting no change between like cases. Against 24 measured levels of transition metals placed likewise, HSE06 was 0.18 eV off on average (13% of the gap). That passed our check. Against 9 measured levels in insulators, which are less surely assigned, HSE06 gave a value for 7, and was 0.54 eV off on average (8% of the insulator's calculated gap), mostly too low. That missed our marks, but beat predicting no change between like cases. Against 36 measured valence offsets at insulators, HSE06 was 0.73 eV off on average (36% of their size), mostly too low. That missed our marks, but beat predicting no change between like cases. HSE06's isotropic hyperfine couplings were a median of 22% from 9 measured ones. That missed our marks, but beat predicting no change between like cases."], "members": [{"member": "5.8 Å into the 4H-SiC from interface 1, the Si face, (0001), of 4H-SiC under nitrided SiO₂ (at Si107, which was bonded to four C)", "note": "In HSE06's charge +2, +1 and 0 a neighbouring C has moved into the vacant site and left its own, which makes another defect. So a level between such a charge and another joins two different defects. In HSE06 these atoms have left their sites in the clean stack, by up to 3.0 Å: in charge +1, C92. The energies and levels of such a charge include that rearrangement.", "HSE06": 3.45, "HISS": 3.77, "TASK": 2.85, "r²SCAN": 2.73}, {"member": "3.2 Å into the 4H-SiC from interface 1, the Si face, (0001), of 4H-SiC under nitrided SiO₂ (at Si136, which was bonded to four C)", "note": "In HSE06's charge +2, +1 and 0 a neighbouring C has moved into the vacant site and left its own, which makes another defect. So a level between such a charge and another joins two different defects. In HSE06's charge +2 and +1 the defect's rebonding has left Si139 short of a bond, about 3 Å away and 3.2 Å into the 4H-SiC from interface 1, the Si face, (0001), of 4H-SiC under nitrided SiO₂. A carrier on such an atom counts as staying at the defect, but the place given and the model of the images don't follow it there. ", "HSE06": 2.77, "HISS": 3.15, "TASK": 2.4, "r²SCAN": 2.41}, {"member": "0.6 Å into the 4H-SiC from interface 1, the Si face, (0001), of 4H-SiC under nitrided SiO₂ (at Si172, which was bonded to three C and one N)", "note": "In HSE06's charge +2, +1 and 0 a neighbouring C has moved into the vacant site and left its own, which makes another defect. So a level between such a charge and another joins two different defects. In charge +1 the atoms ended in different forms in HSE06 and r²SCAN, so part of their difference is one of structure.", "HSE06": 2.97, "HISS": 3.43, "TASK": 2.58, "r²SCAN": 2.61}], "agreement": {"margin": 0.05, "HISS against HSE06": {"on_each_member's_sign": {"agree": 3, "disagree": 0}, "on_each_pair's_order": {"agree": 3, "disagree": 0}, "mean_difference": 0.387, "mean_absolute_difference_as_percent_of_the_mean_size": 12.6, "mean_absolute_difference_in_changes_between_members_as_percent_of_their_mean_size": 20.6}, "TASK against HSE06": {"on_each_member's_sign": {"agree": 3, "disagree": 0}, "on_each_pair's_order": {"agree": 3, "disagree": 0}, "mean_difference": -0.453, "mean_absolute_difference_as_percent_of_the_mean_size": 14.8, "mean_absolute_difference_in_changes_between_members_as_percent_of_their_mean_size": 33.8}, "r²SCAN against HSE06": {"on_each_member's_sign": {"agree": 3, "disagree": 0}, "on_each_pair's_order": {"agree": 3, "disagree": 0}, "mean_difference": -0.48, "mean_absolute_difference_as_percent_of_the_mean_size": 15.7, "mean_absolute_difference_in_changes_between_members_as_percent_of_their_mean_size": 52.9}}}, {"quantity": "the formation energy of charge +2, in eV, with atoms exchanged with their elements and the Fermi level at the valence edge of 4H-SiC", "methods_and_checks": ["Plane-wave PAW DFT, with waves that fade out about a cutoff of 510 eV and end at 561, the one k-point (¼, ¼, ¼) and 0.01 eV of Gaussian smearing. The meta-GGA r²SCAN and the screened hybrid HSE06 each relaxed all the atoms, at a fixed lattice. Each cell is a periodic stack of 200 to 350 atoms or so, and a charge's images are corrected for in a model of layered dielectrics. Each charge has the lowest form that a search found near that site with the charge kept at the defect. Where a level lies outside the stack's gap, one of its charges is only metastable, and may lie several eV over a form that gives its carrier to the bands. A layer's band edges are calculated apart, in the same functional on a k-mesh, and lined up by the potential at its inner atoms. They are the bulk material's, and lack a thin layer's confinement, though a monolayer's are those of the lone sheet. A crystal's have r²SCAN's shift from spin–orbit coupling, which nothing else has, and a glass's lie in the tails of its bands. Against 10 measured levels of dangling bonds at Si and SiC under SiO₂, HSE06 was 0.58 eV off on average (28% of the gap). That failed our check, as it did no better between like cases than predicting no change. On Si its +1/0 levels were on average 0.31 eV too low (28%), and its 0/−1 levels 0.13 eV too high (12%). On SiC those of a C adatom over a second-layer C, which may not be the measured centre, were 2.01 eV too high (62%). On the hollow site, which was tried afterwards, its +1/0 level was 0.43 eV too low (13%), and its 0/−1 level 0.92 eV too high (28%). Against 46 measured levels of main-group defects in bulk crystals, placed in the middle of such stacks' channels, HSE06 gave a value for 43, and was 0.13 eV off on average (7% of the gap). That missed our marks, but beat predicting no change between like cases. Against 24 measured levels of transition metals placed likewise, HSE06 was 0.18 eV off on average (13% of the gap). That passed our check. Against 9 measured levels in insulators, which are less surely assigned, HSE06 gave a value for 7, and was 0.54 eV off on average (8% of the insulator's calculated gap), mostly too low. That missed our marks, but beat predicting no change between like cases. Against 36 measured valence offsets at insulators, HSE06 was 0.73 eV off on average (36% of their size), mostly too low. That missed our marks, but beat predicting no change between like cases. HSE06's isotropic hyperfine couplings were a median of 22% from 9 measured ones. That missed our marks, but beat predicting no change between like cases."], "members": [{"member": "5.8 Å into the 4H-SiC from interface 1, the Si face, (0001), of 4H-SiC under nitrided SiO₂ (at Si107, which was bonded to four C)", "note": "In HSE06's charge +2, +1 and 0 a neighbouring C has moved into the vacant site and left its own, which makes another defect. So a level between such a charge and another joins two different defects. In HSE06 these atoms have left their sites in the clean stack, by up to 3.0 Å: in charge +1, C92. The energies and levels of such a charge include that rearrangement.", "HSE06": 3.39, "HISS": 3.4, "r²SCAN": 4.15}, {"member": "3.2 Å into the 4H-SiC from interface 1, the Si face, (0001), of 4H-SiC under nitrided SiO₂ (at Si136, which was bonded to four C)", "note": "In HSE06's charge +2, +1 and 0 a neighbouring C has moved into the vacant site and left its own, which makes another defect. So a level between such a charge and another joins two different defects. In HSE06's charge +2 and +1 the defect's rebonding has left Si139 short of a bond, about 3 Å away and 3.2 Å into the 4H-SiC from interface 1, the Si face, (0001), of 4H-SiC under nitrided SiO₂. A carrier on such an atom counts as staying at the defect, but the place given and the model of the images don't follow it there. ", "HSE06": 4.0, "HISS": 4.04, "r²SCAN": 4.76}, {"member": "0.6 Å into the 4H-SiC from interface 1, the Si face, (0001), of 4H-SiC under nitrided SiO₂ (at Si172, which was bonded to three C and one N)", "note": "In HSE06's charge +2, +1 and 0 a neighbouring C has moved into the vacant site and left its own, which makes another defect. So a level between such a charge and another joins two different defects. In charge +1 the atoms ended in different forms in HSE06 and r²SCAN, so part of their difference is one of structure.", "HSE06": 4.4, "HISS": 4.37, "r²SCAN": 5.26}], "agreement": {"margin": 0.05, "all methods": {"on_each_member's_sign": {"agree": 3, "disagree": 0}, "on_each_pair's_order": {"agree": 3, "disagree": 0}}, "HISS against HSE06": {"on_each_member's_sign": {"agree": 3, "disagree": 0}, "on_each_pair's_order": {"agree": 3, "disagree": 0}, "mean_difference": 0.00667, "mean_absolute_difference_as_percent_of_the_mean_size": 0.7, "mean_absolute_difference_in_changes_between_members_as_percent_of_their_mean_size": 6.9}, "r²SCAN against HSE06": {"on_each_member's_sign": {"agree": 3, "disagree": 0}, "on_each_pair's_order": {"agree": 3, "disagree": 0}, "mean_difference": 0.793, "mean_absolute_difference_as_percent_of_the_mean_size": 20.2, "mean_absolute_difference_in_changes_between_members_as_percent_of_their_mean_size": 9.9}}}, {"quantity": "the formation energy of charge +1, in eV, with atoms exchanged with their elements and the Fermi level at the valence edge of 4H-SiC", "methods_and_checks": ["Plane-wave PAW DFT, with waves that fade out about a cutoff of 510 eV and end at 561, the one k-point (¼, ¼, ¼) and 0.01 eV of Gaussian smearing. The meta-GGA r²SCAN and the screened hybrid HSE06 each relaxed all the atoms, at a fixed lattice. Each cell is a periodic stack of 200 to 350 atoms or so, and a charge's images are corrected for in a model of layered dielectrics. Each charge has the lowest form that a search found near that site with the charge kept at the defect. Where a level lies outside the stack's gap, one of its charges is only metastable, and may lie several eV over a form that gives its carrier to the bands. A layer's band edges are calculated apart, in the same functional on a k-mesh, and lined up by the potential at its inner atoms. They are the bulk material's, and lack a thin layer's confinement, though a monolayer's are those of the lone sheet. A crystal's have r²SCAN's shift from spin–orbit coupling, which nothing else has, and a glass's lie in the tails of its bands. Against 10 measured levels of dangling bonds at Si and SiC under SiO₂, HSE06 was 0.58 eV off on average (28% of the gap). That failed our check, as it did no better between like cases than predicting no change. On Si its +1/0 levels were on average 0.31 eV too low (28%), and its 0/−1 levels 0.13 eV too high (12%). On SiC those of a C adatom over a second-layer C, which may not be the measured centre, were 2.01 eV too high (62%). On the hollow site, which was tried afterwards, its +1/0 level was 0.43 eV too low (13%), and its 0/−1 level 0.92 eV too high (28%). Against 46 measured levels of main-group defects in bulk crystals, placed in the middle of such stacks' channels, HSE06 gave a value for 43, and was 0.13 eV off on average (7% of the gap). That missed our marks, but beat predicting no change between like cases. Against 24 measured levels of transition metals placed likewise, HSE06 was 0.18 eV off on average (13% of the gap). That passed our check. Against 9 measured levels in insulators, which are less surely assigned, HSE06 gave a value for 7, and was 0.54 eV off on average (8% of the insulator's calculated gap), mostly too low. That missed our marks, but beat predicting no change between like cases. Against 36 measured valence offsets at insulators, HSE06 was 0.73 eV off on average (36% of their size), mostly too low. That missed our marks, but beat predicting no change between like cases. HSE06's isotropic hyperfine couplings were a median of 22% from 9 measured ones. That missed our marks, but beat predicting no change between like cases."], "members": [{"member": "5.8 Å into the 4H-SiC from interface 1, the Si face, (0001), of 4H-SiC under nitrided SiO₂ (at Si107, which was bonded to four C)", "note": "In HSE06's charge +2, +1 and 0 a neighbouring C has moved into the vacant site and left its own, which makes another defect. So a level between such a charge and another joins two different defects. In HSE06 these atoms have left their sites in the clean stack, by up to 3.0 Å: in charge +1, C92. The energies and levels of such a charge include that rearrangement.", "HSE06": 4.73, "HISS": 4.92, "r²SCAN": 5.12}, {"member": "3.2 Å into the 4H-SiC from interface 1, the Si face, (0001), of 4H-SiC under nitrided SiO₂ (at Si136, which was bonded to four C)", "note": "In HSE06's charge +2, +1 and 0 a neighbouring C has moved into the vacant site and left its own, which makes another defect. So a level between such a charge and another joins two different defects. In HSE06's charge +2 and +1 the defect's rebonding has left Si139 short of a bond, about 3 Å away and 3.2 Å into the 4H-SiC from interface 1, the Si face, (0001), of 4H-SiC under nitrided SiO₂. A carrier on such an atom counts as staying at the defect, but the place given and the model of the images don't follow it there. ", "HSE06": 5.01, "HISS": 5.2, "r²SCAN": 5.4}, {"member": "0.6 Å into the 4H-SiC from interface 1, the Si face, (0001), of 4H-SiC under nitrided SiO₂ (at Si172, which was bonded to three C and one N)", "note": "In HSE06's charge +2, +1 and 0 a neighbouring C has moved into the vacant site and left its own, which makes another defect. So a level between such a charge and another joins two different defects. In charge +1 the atoms ended in different forms in HSE06 and r²SCAN, so part of their difference is one of structure.", "HSE06": 5.75, "HISS": 5.85, "r²SCAN": 6.16}], "agreement": {"margin": 0.05, "all methods": {"on_each_member's_sign": {"agree": 3, "disagree": 0}, "on_each_pair's_order": {"agree": 3, "disagree": 0}}, "HISS against HSE06": {"on_each_member's_sign": {"agree": 3, "disagree": 0}, "on_each_pair's_order": {"agree": 3, "disagree": 0}, "mean_difference": 0.16, "mean_absolute_difference_as_percent_of_the_mean_size": 3.1, "mean_absolute_difference_in_changes_between_members_as_percent_of_their_mean_size": 8.8}, "r²SCAN against HSE06": {"on_each_member's_sign": {"agree": 3, "disagree": 0}, "on_each_pair's_order": {"agree": 3, "disagree": 0}, "mean_difference": 0.397, "mean_absolute_difference_as_percent_of_the_mean_size": 7.7, "mean_absolute_difference_in_changes_between_members_as_percent_of_their_mean_size": 2.0}}}, {"quantity": "the formation energy of charge 0, in eV, with atoms exchanged with their elements", "methods_and_checks": ["Plane-wave PAW DFT, with waves that fade out about a cutoff of 510 eV and end at 561, the one k-point (¼, ¼, ¼) and 0.01 eV of Gaussian smearing. The meta-GGA r²SCAN and the screened hybrid HSE06 each relaxed all the atoms, at a fixed lattice. Each cell is a periodic stack of 200 to 350 atoms or so, and a charge's images are corrected for in a model of layered dielectrics. Each charge has the lowest form that a search found near that site with the charge kept at the defect. Where a level lies outside the stack's gap, one of its charges is only metastable, and may lie several eV over a form that gives its carrier to the bands. A layer's band edges are calculated apart, in the same functional on a k-mesh, and lined up by the potential at its inner atoms. They are the bulk material's, and lack a thin layer's confinement, though a monolayer's are those of the lone sheet. A crystal's have r²SCAN's shift from spin–orbit coupling, which nothing else has, and a glass's lie in the tails of its bands. Against 10 measured levels of dangling bonds at Si and SiC under SiO₂, HSE06 was 0.58 eV off on average (28% of the gap). That failed our check, as it did no better between like cases than predicting no change. On Si its +1/0 levels were on average 0.31 eV too low (28%), and its 0/−1 levels 0.13 eV too high (12%). On SiC those of a C adatom over a second-layer C, which may not be the measured centre, were 2.01 eV too high (62%). On the hollow site, which was tried afterwards, its +1/0 level was 0.43 eV too low (13%), and its 0/−1 level 0.92 eV too high (28%). Against 46 measured levels of main-group defects in bulk crystals, placed in the middle of such stacks' channels, HSE06 gave a value for 43, and was 0.13 eV off on average (7% of the gap). That missed our marks, but beat predicting no change between like cases. Against 24 measured levels of transition metals placed likewise, HSE06 was 0.18 eV off on average (13% of the gap). That passed our check. Against 9 measured levels in insulators, which are less surely assigned, HSE06 gave a value for 7, and was 0.54 eV off on average (8% of the insulator's calculated gap), mostly too low. That missed our marks, but beat predicting no change between like cases. Against 36 measured valence offsets at insulators, HSE06 was 0.73 eV off on average (36% of their size), mostly too low. That missed our marks, but beat predicting no change between like cases. HSE06's isotropic hyperfine couplings were a median of 22% from 9 measured ones. That missed our marks, but beat predicting no change between like cases."], "members": [{"member": "5.8 Å into the 4H-SiC from interface 1, the Si face, (0001), of 4H-SiC under nitrided SiO₂ (at Si107, which was bonded to four C)", "note": "In HSE06's charge +2, +1 and 0 a neighbouring C has moved into the vacant site and left its own, which makes another defect. So a level between such a charge and another joins two different defects. In HSE06 these atoms have left their sites in the clean stack, by up to 3.0 Å: in charge +1, C92. The energies and levels of such a charge include that rearrangement.", "HSE06": 6.7, "HISS": 7.2, "r²SCAN": 6.69}, {"member": "3.2 Å into the 4H-SiC from interface 1, the Si face, (0001), of 4H-SiC under nitrided SiO₂ (at Si136, which was bonded to four C)", "note": "In HSE06's charge +2, +1 and 0 a neighbouring C has moved into the vacant site and left its own, which makes another defect. So a level between such a charge and another joins two different defects. In HSE06's charge +2 and +1 the defect's rebonding has left Si139 short of a bond, about 3 Å away and 3.2 Å into the 4H-SiC from interface 1, the Si face, (0001), of 4H-SiC under nitrided SiO₂. A carrier on such an atom counts as staying at the defect, but the place given and the model of the images don't follow it there. ", "HSE06": 6.81, "HISS": 7.3, "r²SCAN": 6.81}, {"member": "0.6 Å into the 4H-SiC from interface 1, the Si face, (0001), of 4H-SiC under nitrided SiO₂ (at Si172, which was bonded to three C and one N)", "note": "In HSE06's charge +2, +1 and 0 a neighbouring C has moved into the vacant site and left its own, which makes another defect. So a level between such a charge and another joins two different defects. In charge +1 the atoms ended in different forms in HSE06 and r²SCAN, so part of their difference is one of structure.", "HSE06": 7.58, "HISS": 8.32, "r²SCAN": 7.61}], "agreement": {"margin": 0.05, "all methods": {"on_each_member's_sign": {"agree": 3, "disagree": 0}, "on_each_pair's_order": {"agree": 3, "disagree": 0}}, "HISS against HSE06": {"on_each_member's_sign": {"agree": 3, "disagree": 0}, "on_each_pair's_order": {"agree": 3, "disagree": 0}, "mean_difference": 0.577, "mean_absolute_difference_as_percent_of_the_mean_size": 8.2, "mean_absolute_difference_in_changes_between_members_as_percent_of_their_mean_size": 28.4}, "r²SCAN against HSE06": {"on_each_member's_sign": {"agree": 3, "disagree": 0}, "on_each_pair's_order": {"agree": 3, "disagree": 0}, "mean_difference": 0.00667, "mean_absolute_difference_as_percent_of_the_mean_size": 0.2, "mean_absolute_difference_in_changes_between_members_as_percent_of_their_mean_size": 4.5}}}, {"quantity": "the formation energy of charge −1, in eV, with atoms exchanged with their elements and the Fermi level at the valence edge of 4H-SiC", "methods_and_checks": ["Plane-wave PAW DFT, with waves that fade out about a cutoff of 510 eV and end at 561, the one k-point (¼, ¼, ¼) and 0.01 eV of Gaussian smearing. The meta-GGA r²SCAN and the screened hybrid HSE06 each relaxed all the atoms, at a fixed lattice. Each cell is a periodic stack of 200 to 350 atoms or so, and a charge's images are corrected for in a model of layered dielectrics. Each charge has the lowest form that a search found near that site with the charge kept at the defect. Where a level lies outside the stack's gap, one of its charges is only metastable, and may lie several eV over a form that gives its carrier to the bands. A layer's band edges are calculated apart, in the same functional on a k-mesh, and lined up by the potential at its inner atoms. They are the bulk material's, and lack a thin layer's confinement, though a monolayer's are those of the lone sheet. A crystal's have r²SCAN's shift from spin–orbit coupling, which nothing else has, and a glass's lie in the tails of its bands. Against 10 measured levels of dangling bonds at Si and SiC under SiO₂, HSE06 was 0.58 eV off on average (28% of the gap). That failed our check, as it did no better between like cases than predicting no change. On Si its +1/0 levels were on average 0.31 eV too low (28%), and its 0/−1 levels 0.13 eV too high (12%). On SiC those of a C adatom over a second-layer C, which may not be the measured centre, were 2.01 eV too high (62%). On the hollow site, which was tried afterwards, its +1/0 level was 0.43 eV too low (13%), and its 0/−1 level 0.92 eV too high (28%). Against 46 measured levels of main-group defects in bulk crystals, placed in the middle of such stacks' channels, HSE06 gave a value for 43, and was 0.13 eV off on average (7% of the gap). That missed our marks, but beat predicting no change between like cases. Against 24 measured levels of transition metals placed likewise, HSE06 was 0.18 eV off on average (13% of the gap). That passed our check. Against 9 measured levels in insulators, which are less surely assigned, HSE06 gave a value for 7, and was 0.54 eV off on average (8% of the insulator's calculated gap), mostly too low. That missed our marks, but beat predicting no change between like cases. Against 36 measured valence offsets at insulators, HSE06 was 0.73 eV off on average (36% of their size), mostly too low. That missed our marks, but beat predicting no change between like cases. HSE06's isotropic hyperfine couplings were a median of 22% from 9 measured ones. That missed our marks, but beat predicting no change between like cases."], "members": [{"member": "5.8 Å into the 4H-SiC from interface 1, the Si face, (0001), of 4H-SiC under nitrided SiO₂ (at Si107, which was bonded to four C)", "note": "In HSE06's charge +2, +1 and 0 a neighbouring C has moved into the vacant site and left its own, which makes another defect. So a level between such a charge and another joins two different defects. In HSE06 these atoms have left their sites in the clean stack, by up to 3.0 Å: in charge +1, C92. The energies and levels of such a charge include that rearrangement.", "HSE06": 8.79, "HISS": 9.44, "r²SCAN": 8.21}, {"member": "3.2 Å into the 4H-SiC from interface 1, the Si face, (0001), of 4H-SiC under nitrided SiO₂ (at Si136, which was bonded to four C)", "note": "In HSE06's charge +2, +1 and 0 a neighbouring C has moved into the vacant site and left its own, which makes another defect. So a level between such a charge and another joins two different defects. In HSE06's charge +2 and +1 the defect's rebonding has left Si139 short of a bond, about 3 Å away and 3.2 Å into the 4H-SiC from interface 1, the Si face, (0001), of 4H-SiC under nitrided SiO₂. A carrier on such an atom counts as staying at the defect, but the place given and the model of the images don't follow it there. ", "HSE06": 9.02, "HISS": 9.51, "r²SCAN": 8.07}, {"member": "0.6 Å into the 4H-SiC from interface 1, the Si face, (0001), of 4H-SiC under nitrided SiO₂ (at Si172, which was bonded to three C and one N)", "note": "In HSE06's charge +2, +1 and 0 a neighbouring C has moved into the vacant site and left its own, which makes another defect. So a level between such a charge and another joins two different defects. In charge +1 the atoms ended in different forms in HSE06 and r²SCAN, so part of their difference is one of structure.", "HSE06": 9.85, "HISS": 10.33, "r²SCAN": 8.95}], "agreement": {"margin": 0.05, "all methods": {"on_each_member's_sign": {"agree": 3, "disagree": 0}, "on_each_pair's_order": {"agree": 2, "disagree": 1}}, "HISS against HSE06": {"on_each_member's_sign": {"agree": 3, "disagree": 0}, "on_each_pair's_order": {"agree": 3, "disagree": 0}, "mean_difference": 0.54, "mean_absolute_difference_as_percent_of_the_mean_size": 5.9, "mean_absolute_difference_in_changes_between_members_as_percent_of_their_mean_size": 16.0}, "r²SCAN against HSE06": {"on_each_member's_sign": {"agree": 3, "disagree": 0}, "on_each_pair's_order": {"agree": 2, "disagree": 1}, "mean_difference": -0.81, "mean_absolute_difference_as_percent_of_the_mean_size": 8.8, "mean_absolute_difference_in_changes_between_members_as_percent_of_their_mean_size": 34.9}}}, {"quantity": "the formation energy of charge −2, in eV, with atoms exchanged with their elements and the Fermi level at the valence edge of 4H-SiC", "methods_and_checks": ["Plane-wave PAW DFT, with waves that fade out about a cutoff of 510 eV and end at 561, the one k-point (¼, ¼, ¼) and 0.01 eV of Gaussian smearing. The meta-GGA r²SCAN and the screened hybrid HSE06 each relaxed all the atoms, at a fixed lattice. Each cell is a periodic stack of 200 to 350 atoms or so, and a charge's images are corrected for in a model of layered dielectrics. Each charge has the lowest form that a search found near that site with the charge kept at the defect. Where a level lies outside the stack's gap, one of its charges is only metastable, and may lie several eV over a form that gives its carrier to the bands. A layer's band edges are calculated apart, in the same functional on a k-mesh, and lined up by the potential at its inner atoms. They are the bulk material's, and lack a thin layer's confinement, though a monolayer's are those of the lone sheet. A crystal's have r²SCAN's shift from spin–orbit coupling, which nothing else has, and a glass's lie in the tails of its bands. Against 10 measured levels of dangling bonds at Si and SiC under SiO₂, HSE06 was 0.58 eV off on average (28% of the gap). That failed our check, as it did no better between like cases than predicting no change. On Si its +1/0 levels were on average 0.31 eV too low (28%), and its 0/−1 levels 0.13 eV too high (12%). On SiC those of a C adatom over a second-layer C, which may not be the measured centre, were 2.01 eV too high (62%). On the hollow site, which was tried afterwards, its +1/0 level was 0.43 eV too low (13%), and its 0/−1 level 0.92 eV too high (28%). Against 46 measured levels of main-group defects in bulk crystals, placed in the middle of such stacks' channels, HSE06 gave a value for 43, and was 0.13 eV off on average (7% of the gap). That missed our marks, but beat predicting no change between like cases. Against 24 measured levels of transition metals placed likewise, HSE06 was 0.18 eV off on average (13% of the gap). That passed our check. Against 9 measured levels in insulators, which are less surely assigned, HSE06 gave a value for 7, and was 0.54 eV off on average (8% of the insulator's calculated gap), mostly too low. That missed our marks, but beat predicting no change between like cases. Against 36 measured valence offsets at insulators, HSE06 was 0.73 eV off on average (36% of their size), mostly too low. That missed our marks, but beat predicting no change between like cases. HSE06's isotropic hyperfine couplings were a median of 22% from 9 measured ones. That missed our marks, but beat predicting no change between like cases."], "members": [{"member": "5.8 Å into the 4H-SiC from interface 1, the Si face, (0001), of 4H-SiC under nitrided SiO₂ (at Si107, which was bonded to four C)", "note": "In HSE06's charge +2, +1 and 0 a neighbouring C has moved into the vacant site and left its own, which makes another defect. So a level between such a charge and another joins two different defects. In HSE06 these atoms have left their sites in the clean stack, by up to 3.0 Å: in charge +1, C92. The energies and levels of such a charge include that rearrangement.", "HSE06": 11.09, "HISS": 12.17, "r²SCAN": 10.17}, {"member": "3.2 Å into the 4H-SiC from interface 1, the Si face, (0001), of 4H-SiC under nitrided SiO₂ (at Si136, which was bonded to four C)", "note": "In HSE06's charge +2, +1 and 0 a neighbouring C has moved into the vacant site and left its own, which makes another defect. So a level between such a charge and another joins two different defects. In HSE06's charge +2 and +1 the defect's rebonding has left Si139 short of a bond, about 3 Å away and 3.2 Å into the 4H-SiC from interface 1, the Si face, (0001), of 4H-SiC under nitrided SiO₂. A carrier on such an atom counts as staying at the defect, but the place given and the model of the images don't follow it there. ", "HSE06": 11.13, "HISS": 12.09, "r²SCAN": 9.78}, {"member": "0.6 Å into the 4H-SiC from interface 1, the Si face, (0001), of 4H-SiC under nitrided SiO₂ (at Si172, which was bonded to three C and one N)", "note": "In HSE06's charge +2, +1 and 0 a neighbouring C has moved into the vacant site and left its own, which makes another defect. So a level between such a charge and another joins two different defects. In charge +1 the atoms ended in different forms in HSE06 and r²SCAN, so part of their difference is one of structure.", "HSE06": 11.9, "HISS": 12.94, "r²SCAN": 10.59}], "agreement": {"margin": 0.05, "all methods": {"on_each_member's_sign": {"agree": 3, "disagree": 0}, "on_each_pair's_order": {"agree": 2, "disagree": 0, "too_close_to_tell": 1}}, "HISS against HSE06": {"on_each_member's_sign": {"agree": 3, "disagree": 0}, "on_each_pair's_order": {"agree": 2, "disagree": 0, "too_close_to_tell": 1}, "mean_difference": 1.03, "mean_absolute_difference_as_percent_of_the_mean_size": 9.0, "mean_absolute_difference_in_changes_between_members_as_percent_of_their_mean_size": 14.8}, "r²SCAN against HSE06": {"on_each_member's_sign": {"agree": 3, "disagree": 0}, "on_each_pair's_order": {"agree": 2, "disagree": 0, "too_close_to_tell": 1}, "mean_difference": -1.19, "mean_absolute_difference_as_percent_of_the_mean_size": 10.5, "mean_absolute_difference_in_changes_between_members_as_percent_of_their_mean_size": 53.1}}}, {"quantity": "the formation energy of charge −3, in eV, with atoms exchanged with their elements and the Fermi level at the valence edge of 4H-SiC", "methods_and_checks": ["Plane-wave PAW DFT, with waves that fade out about a cutoff of 510 eV and end at 561, the one k-point (¼, ¼, ¼) and 0.01 eV of Gaussian smearing. The meta-GGA r²SCAN and the screened hybrid HSE06 each relaxed all the atoms, at a fixed lattice. Each cell is a periodic stack of 200 to 350 atoms or so, and a charge's images are corrected for in a model of layered dielectrics. Each charge has the lowest form that a search found near that site with the charge kept at the defect. Where a level lies outside the stack's gap, one of its charges is only metastable, and may lie several eV over a form that gives its carrier to the bands. A layer's band edges are calculated apart, in the same functional on a k-mesh, and lined up by the potential at its inner atoms. They are the bulk material's, and lack a thin layer's confinement, though a monolayer's are those of the lone sheet. A crystal's have r²SCAN's shift from spin–orbit coupling, which nothing else has, and a glass's lie in the tails of its bands. Against 10 measured levels of dangling bonds at Si and SiC under SiO₂, HSE06 was 0.58 eV off on average (28% of the gap). That failed our check, as it did no better between like cases than predicting no change. On Si its +1/0 levels were on average 0.31 eV too low (28%), and its 0/−1 levels 0.13 eV too high (12%). On SiC those of a C adatom over a second-layer C, which may not be the measured centre, were 2.01 eV too high (62%). On the hollow site, which was tried afterwards, its +1/0 level was 0.43 eV too low (13%), and its 0/−1 level 0.92 eV too high (28%). Against 46 measured levels of main-group defects in bulk crystals, placed in the middle of such stacks' channels, HSE06 gave a value for 43, and was 0.13 eV off on average (7% of the gap). That missed our marks, but beat predicting no change between like cases. Against 24 measured levels of transition metals placed likewise, HSE06 was 0.18 eV off on average (13% of the gap). That passed our check. Against 9 measured levels in insulators, which are less surely assigned, HSE06 gave a value for 7, and was 0.54 eV off on average (8% of the insulator's calculated gap), mostly too low. That missed our marks, but beat predicting no change between like cases. Against 36 measured valence offsets at insulators, HSE06 was 0.73 eV off on average (36% of their size), mostly too low. That missed our marks, but beat predicting no change between like cases. HSE06's isotropic hyperfine couplings were a median of 22% from 9 measured ones. That missed our marks, but beat predicting no change between like cases."], "members": [{"member": "5.8 Å into the 4H-SiC from interface 1, the Si face, (0001), of 4H-SiC under nitrided SiO₂ (at Si107, which was bonded to four C)", "note": "In HSE06's charge +2, +1 and 0 a neighbouring C has moved into the vacant site and left its own, which makes another defect. So a level between such a charge and another joins two different defects. In HSE06 these atoms have left their sites in the clean stack, by up to 3.0 Å: in charge +1, C92. The energies and levels of such a charge include that rearrangement.", "HSE06": 14.55, "HISS": 15.93, "r²SCAN": 12.9}, {"member": "3.2 Å into the 4H-SiC from interface 1, the Si face, (0001), of 4H-SiC under nitrided SiO₂ (at Si136, which was bonded to four C)", "note": "In HSE06's charge +2, +1 and 0 a neighbouring C has moved into the vacant site and left its own, which makes another defect. So a level between such a charge and another joins two different defects. In HSE06's charge +2 and +1 the defect's rebonding has left Si139 short of a bond, about 3 Å away and 3.2 Å into the 4H-SiC from interface 1, the Si face, (0001), of 4H-SiC under nitrided SiO₂. A carrier on such an atom counts as staying at the defect, but the place given and the model of the images don't follow it there. ", "HSE06": 13.9, "HISS": 15.24, "r²SCAN": 12.19}, {"member": "0.6 Å into the 4H-SiC from interface 1, the Si face, (0001), of 4H-SiC under nitrided SiO₂ (at Si172, which was bonded to three C and one N)", "note": "In HSE06's charge +2, +1 and 0 a neighbouring C has moved into the vacant site and left its own, which makes another defect. So a level between such a charge and another joins two different defects. In charge +1 the atoms ended in different forms in HSE06 and r²SCAN, so part of their difference is one of structure.", "HSE06": 14.87, "HISS": 16.37, "r²SCAN": 13.19}], "agreement": {"margin": 0.05, "all methods": {"on_each_member's_sign": {"agree": 3, "disagree": 0}, "on_each_pair's_order": {"agree": 3, "disagree": 0}}, "HISS against HSE06": {"on_each_member's_sign": {"agree": 3, "disagree": 0}, "on_each_pair's_order": {"agree": 3, "disagree": 0}, "mean_difference": 1.41, "mean_absolute_difference_as_percent_of_the_mean_size": 9.7, "mean_absolute_difference_in_changes_between_members_as_percent_of_their_mean_size": 16.5}, "r²SCAN against HSE06": {"on_each_member's_sign": {"agree": 3, "disagree": 0}, "on_each_pair's_order": {"agree": 3, "disagree": 0}, "mean_difference": -1.68, "mean_absolute_difference_as_percent_of_the_mean_size": 11.6, "mean_absolute_difference_in_changes_between_members_as_percent_of_their_mean_size": 6.2}}}, {"quantity": "the level 0/−2, in eV over the valence edge of 4H-SiC", "methods_and_checks": ["Plane-wave PAW DFT, with waves that fade out about a cutoff of 510 eV and end at 561, the one k-point (¼, ¼, ¼) and 0.01 eV of Gaussian smearing. The meta-GGA r²SCAN and the screened hybrid HSE06 each relaxed all the atoms, at a fixed lattice. Each cell is a periodic stack of 200 to 350 atoms or so, and a charge's images are corrected for in a model of layered dielectrics. Each charge has the lowest form that a search found near that site with the charge kept at the defect. Where a level lies outside the stack's gap, one of its charges is only metastable, and may lie several eV over a form that gives its carrier to the bands. A layer's band edges are calculated apart, in the same functional on a k-mesh, and lined up by the potential at its inner atoms. They are the bulk material's, and lack a thin layer's confinement, though a monolayer's are those of the lone sheet. A crystal's have r²SCAN's shift from spin–orbit coupling, which nothing else has, and a glass's lie in the tails of its bands. Against 10 measured levels of dangling bonds at Si and SiC under SiO₂, HSE06 was 0.58 eV off on average (28% of the gap). That failed our check, as it did no better between like cases than predicting no change. On Si its +1/0 levels were on average 0.31 eV too low (28%), and its 0/−1 levels 0.13 eV too high (12%). On SiC those of a C adatom over a second-layer C, which may not be the measured centre, were 2.01 eV too high (62%). On the hollow site, which was tried afterwards, its +1/0 level was 0.43 eV too low (13%), and its 0/−1 level 0.92 eV too high (28%). Against 46 measured levels of main-group defects in bulk crystals, placed in the middle of such stacks' channels, HSE06 gave a value for 43, and was 0.13 eV off on average (7% of the gap). That missed our marks, but beat predicting no change between like cases. Against 24 measured levels of transition metals placed likewise, HSE06 was 0.18 eV off on average (13% of the gap). That passed our check. Against 9 measured levels in insulators, which are less surely assigned, HSE06 gave a value for 7, and was 0.54 eV off on average (8% of the insulator's calculated gap), mostly too low. That missed our marks, but beat predicting no change between like cases. Against 36 measured valence offsets at insulators, HSE06 was 0.73 eV off on average (36% of their size), mostly too low. That missed our marks, but beat predicting no change between like cases. HSE06's isotropic hyperfine couplings were a median of 22% from 9 measured ones. That missed our marks, but beat predicting no change between like cases."], "members": [{"member": "3.2 Å into the 4H-SiC from interface 1, the Si face, (0001), of 4H-SiC under nitrided SiO₂ (at Si136, which was bonded to four C)", "note": "In HSE06's charge +2, +1 and 0 a neighbouring C has moved into the vacant site and left its own, which makes another defect. So a level between such a charge and another joins two different defects. In HSE06's charge +2 and +1 the defect's rebonding has left Si139 short of a bond, about 3 Å away and 3.2 Å into the 4H-SiC from interface 1, the Si face, (0001), of 4H-SiC under nitrided SiO₂. A carrier on such an atom counts as staying at the defect, but the place given and the model of the images don't follow it there. ", "HSE06": 2.16, "HISS": 2.39, "TASK": 1.37, "r²SCAN": 1.48}, {"member": "0.6 Å into the 4H-SiC from interface 1, the Si face, (0001), of 4H-SiC under nitrided SiO₂ (at Si172, which was bonded to three C and one N)", "note": "In HSE06's charge +2, +1 and 0 a neighbouring C has moved into the vacant site and left its own, which makes another defect. So a level between such a charge and another joins two different defects. In charge +1 the atoms ended in different forms in HSE06 and r²SCAN, so part of their difference is one of structure.", "HSE06": 2.16, "HISS": 2.31, "TASK": 1.22, "r²SCAN": 1.49}], "agreement": {"margin": 0.05, "HISS against HSE06": {"on_each_member's_sign": {"agree": 2, "disagree": 0}, "on_each_pair's_order": {"agree": 0, "disagree": 0, "too_close_to_tell": 1}, "mean_difference": 0.19, "mean_absolute_difference_as_percent_of_the_mean_size": 8.8, "mean_absolute_difference_in_changes_between_members_as_percent_of_their_mean_size": null}, "TASK against HSE06": {"on_each_member's_sign": {"agree": 2, "disagree": 0}, "on_each_pair's_order": {"agree": 0, "disagree": 0, "too_close_to_tell": 1}, "mean_difference": -0.865, "mean_absolute_difference_as_percent_of_the_mean_size": 40.0, "mean_absolute_difference_in_changes_between_members_as_percent_of_their_mean_size": null}, "r²SCAN against HSE06": {"on_each_member's_sign": {"agree": 2, "disagree": 0}, "on_each_pair's_order": {"agree": 0, "disagree": 0, "too_close_to_tell": 1}, "mean_difference": -0.675, "mean_absolute_difference_as_percent_of_the_mean_size": 31.3, "mean_absolute_difference_in_changes_between_members_as_percent_of_their_mean_size": null}}}, {"quantity": "the level −3/−4, in eV over the valence edge of 4H-SiC", "methods_and_checks": ["Plane-wave PAW DFT, with waves that fade out about a cutoff of 510 eV and end at 561, the one k-point (¼, ¼, ¼) and 0.01 eV of Gaussian smearing. The meta-GGA r²SCAN and the screened hybrid HSE06 each relaxed all the atoms, at a fixed lattice. Each cell is a periodic stack of 200 to 350 atoms or so, and a charge's images are corrected for in a model of layered dielectrics. Each charge has the lowest form that a search found near that site with the charge kept at the defect. Where a level lies outside the stack's gap, one of its charges is only metastable, and may lie several eV over a form that gives its carrier to the bands. A layer's band edges are calculated apart, in the same functional on a k-mesh, and lined up by the potential at its inner atoms. They are the bulk material's, and lack a thin layer's confinement, though a monolayer's are those of the lone sheet. A crystal's have r²SCAN's shift from spin–orbit coupling, which nothing else has, and a glass's lie in the tails of its bands. Against 10 measured levels of dangling bonds at Si and SiC under SiO₂, HSE06 was 0.58 eV off on average (28% of the gap). That failed our check, as it did no better between like cases than predicting no change. On Si its +1/0 levels were on average 0.31 eV too low (28%), and its 0/−1 levels 0.13 eV too high (12%). On SiC those of a C adatom over a second-layer C, which may not be the measured centre, were 2.01 eV too high (62%). On the hollow site, which was tried afterwards, its +1/0 level was 0.43 eV too low (13%), and its 0/−1 level 0.92 eV too high (28%). Against 46 measured levels of main-group defects in bulk crystals, placed in the middle of such stacks' channels, HSE06 gave a value for 43, and was 0.13 eV off on average (7% of the gap). That missed our marks, but beat predicting no change between like cases. Against 24 measured levels of transition metals placed likewise, HSE06 was 0.18 eV off on average (13% of the gap). That passed our check. Against 9 measured levels in insulators, which are less surely assigned, HSE06 gave a value for 7, and was 0.54 eV off on average (8% of the insulator's calculated gap), mostly too low. That missed our marks, but beat predicting no change between like cases. Against 36 measured valence offsets at insulators, HSE06 was 0.73 eV off on average (36% of their size), mostly too low. That missed our marks, but beat predicting no change between like cases. HSE06's isotropic hyperfine couplings were a median of 22% from 9 measured ones. That missed our marks, but beat predicting no change between like cases."], "members": [{"member": "3.2 Å into the 4H-SiC from interface 1, the Si face, (0001), of 4H-SiC under nitrided SiO₂ (at Si136, which was bonded to four C)", "note": "In HSE06's charge +2, +1 and 0 a neighbouring C has moved into the vacant site and left its own, which makes another defect. So a level between such a charge and another joins two different defects. In HSE06's charge +2 and +1 the defect's rebonding has left Si139 short of a bond, about 3 Å away and 3.2 Å into the 4H-SiC from interface 1, the Si face, (0001), of 4H-SiC under nitrided SiO₂. A carrier on such an atom counts as staying at the defect, but the place given and the model of the images don't follow it there. ", "HSE06": 3.24, "HISS": 3.72, "TASK": 2.92, "r²SCAN": 2.88}, {"member": "0.6 Å into the 4H-SiC from interface 1, the Si face, (0001), of 4H-SiC under nitrided SiO₂ (at Si172, which was bonded to three C and one N)", "note": "In HSE06's charge +2, +1 and 0 a neighbouring C has moved into the vacant site and left its own, which makes another defect. So a level between such a charge and another joins two different defects. In charge +1 the atoms ended in different forms in HSE06 and r²SCAN, so part of their difference is one of structure.", "HSE06": 3.5, "HISS": 4.06, "TASK": 3.15, "r²SCAN": 2.93}], "agreement": {"margin": 0.05, "HISS against HSE06": {"on_each_member's_sign": {"agree": 2, "disagree": 0}, "on_each_pair's_order": {"agree": 1, "disagree": 0}, "mean_difference": 0.52, "mean_absolute_difference_as_percent_of_the_mean_size": 15.4, "mean_absolute_difference_in_changes_between_members_as_percent_of_their_mean_size": 30.8}, "TASK against HSE06": {"on_each_member's_sign": {"agree": 2, "disagree": 0}, "on_each_pair's_order": {"agree": 1, "disagree": 0}, "mean_difference": -0.335, "mean_absolute_difference_as_percent_of_the_mean_size": 9.9, "mean_absolute_difference_in_changes_between_members_as_percent_of_their_mean_size": 11.5}, "r²SCAN against HSE06": {"on_each_member's_sign": {"agree": 2, "disagree": 0}, "on_each_pair's_order": {"agree": 0, "disagree": 0, "too_close_to_tell": 1}, "mean_difference": -0.465, "mean_absolute_difference_as_percent_of_the_mean_size": 13.8, "mean_absolute_difference_in_changes_between_members_as_percent_of_their_mean_size": 80.8}}}, {"quantity": "the formation energy of charge −4, in eV, with atoms exchanged with their elements and the Fermi level at the valence edge of 4H-SiC", "methods_and_checks": ["Plane-wave PAW DFT, with waves that fade out about a cutoff of 510 eV and end at 561, the one k-point (¼, ¼, ¼) and 0.01 eV of Gaussian smearing. The meta-GGA r²SCAN and the screened hybrid HSE06 each relaxed all the atoms, at a fixed lattice. Each cell is a periodic stack of 200 to 350 atoms or so, and a charge's images are corrected for in a model of layered dielectrics. Each charge has the lowest form that a search found near that site with the charge kept at the defect. Where a level lies outside the stack's gap, one of its charges is only metastable, and may lie several eV over a form that gives its carrier to the bands. A layer's band edges are calculated apart, in the same functional on a k-mesh, and lined up by the potential at its inner atoms. They are the bulk material's, and lack a thin layer's confinement, though a monolayer's are those of the lone sheet. A crystal's have r²SCAN's shift from spin–orbit coupling, which nothing else has, and a glass's lie in the tails of its bands. Against 10 measured levels of dangling bonds at Si and SiC under SiO₂, HSE06 was 0.58 eV off on average (28% of the gap). That failed our check, as it did no better between like cases than predicting no change. On Si its +1/0 levels were on average 0.31 eV too low (28%), and its 0/−1 levels 0.13 eV too high (12%). On SiC those of a C adatom over a second-layer C, which may not be the measured centre, were 2.01 eV too high (62%). On the hollow site, which was tried afterwards, its +1/0 level was 0.43 eV too low (13%), and its 0/−1 level 0.92 eV too high (28%). Against 46 measured levels of main-group defects in bulk crystals, placed in the middle of such stacks' channels, HSE06 gave a value for 43, and was 0.13 eV off on average (7% of the gap). That missed our marks, but beat predicting no change between like cases. Against 24 measured levels of transition metals placed likewise, HSE06 was 0.18 eV off on average (13% of the gap). That passed our check. Against 9 measured levels in insulators, which are less surely assigned, HSE06 gave a value for 7, and was 0.54 eV off on average (8% of the insulator's calculated gap), mostly too low. That missed our marks, but beat predicting no change between like cases. Against 36 measured valence offsets at insulators, HSE06 was 0.73 eV off on average (36% of their size), mostly too low. That missed our marks, but beat predicting no change between like cases. HSE06's isotropic hyperfine couplings were a median of 22% from 9 measured ones. That missed our marks, but beat predicting no change between like cases."], "members": [{"member": "3.2 Å into the 4H-SiC from interface 1, the Si face, (0001), of 4H-SiC under nitrided SiO₂ (at Si136, which was bonded to four C)", "note": "In HSE06's charge +2, +1 and 0 a neighbouring C has moved into the vacant site and left its own, which makes another defect. So a level between such a charge and another joins two different defects. In HSE06's charge +2 and +1 the defect's rebonding has left Si139 short of a bond, about 3 Å away and 3.2 Å into the 4H-SiC from interface 1, the Si face, (0001), of 4H-SiC under nitrided SiO₂. A carrier on such an atom counts as staying at the defect, but the place given and the model of the images don't follow it there. ", "HSE06": 17.14, "HISS": 18.95, "r²SCAN": 15.07}, {"member": "0.6 Å into the 4H-SiC from interface 1, the Si face, (0001), of 4H-SiC under nitrided SiO₂ (at Si172, which was bonded to three C and one N)", "note": "In HSE06's charge +2, +1 and 0 a neighbouring C has moved into the vacant site and left its own, which makes another defect. So a level between such a charge and another joins two different defects. In charge +1 the atoms ended in different forms in HSE06 and r²SCAN, so part of their difference is one of structure.", "HSE06": 18.37, "HISS": 20.43, "r²SCAN": 16.13}], "agreement": {"margin": 0.05, "all methods": {"on_each_member's_sign": {"agree": 2, "disagree": 0}, "on_each_pair's_order": {"agree": 1, "disagree": 0}}, "HISS against HSE06": {"on_each_member's_sign": {"agree": 2, "disagree": 0}, "on_each_pair's_order": {"agree": 1, "disagree": 0}, "mean_difference": 1.93, "mean_absolute_difference_as_percent_of_the_mean_size": 10.9, "mean_absolute_difference_in_changes_between_members_as_percent_of_their_mean_size": 20.3}, "r²SCAN against HSE06": {"on_each_member's_sign": {"agree": 2, "disagree": 0}, "on_each_pair's_order": {"agree": 1, "disagree": 0}, "mean_difference": -2.16, "mean_absolute_difference_as_percent_of_the_mean_size": 12.1, "mean_absolute_difference_in_changes_between_members_as_percent_of_their_mean_size": 13.8}}}]}